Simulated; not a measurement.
{"formula": "Fr3(B12H12)Br", "space_group": "R-3m", "property": "refractive index and optical absorption", "method": {"name": "r²SCAN by independent particles, moved to HSE06's gap, without excitons, local fields, phonons or spin–orbit coupling", "program": "dft", "known_error": "In our tests on 54 crystals with direct gaps over 1.2 eV, it missed the refractive index measured below the gap by 3% on average, while Abbe numbers were about a quarter too high, and absorption near the edge was often only half the measured."}, "notes": ["The onsets rest on HSE06's gap, which is too narrow in such halides, and leave out excitons, which lower a real edge and so take back part of that error. In our tests on five, that gap lay from 1.5 eV under the measured edge of absorption to 0.3 above it.", "The remaining notes are on the crystal's structure and ground state.", "Nearly all the compounds of Fr from which the hull is built are copies of like elements' compounds, so a missing competing phase is likelier than usual.", "The gap in r²SCAN is typically 20 to 30% too narrow, by our tests.", "With spin–orbit coupling a gap in r²SCAN is usually too narrow, so it needn't be nearer the real one than the gap without."], "caution": "Some of these results are doubtful; see the notes after them.", "values": {"refractive_index_at_long_wavelengths": 1.77, "electronic_permittivity": 3.13, "refractive_index_at_589_nm": 1.8, "refractive_index_at_589_nm_by_polarisation": {"across c": 1.8, "along c": 1.79}, "birefringence_at_long_wavelengths": 0.003, "birefringence_at_589_nm": 0.004, "abbe_number": 42, "onset_of_direct_absorption_at_1_per_μm_eV": 5.73, "onset_above_band_gap_eV": 0.07, "onset_of_direct_absorption_at_10_per_μm_eV": 6.94, "direct_absorption_at_589_nm_per_μm": 0, "efficiency_of_an_ideal_solar_cell_0.5_μm_thick_by_direct_absorption_percent": 0.0}, "structure": {"cell": {"a": 10.648, "c": 12.07}, "sites": [["Fr", "9d", 0.5, 0, 0.5], ["B", "18h", 0.0556, 0.9444, 0.3887], ["B", "18h", 0.0899, 0.9101, 0.5264], ["H", "18h", 0.0954, 0.9046, 0.3105], ["H", "18h", 0.1538, 0.8462, 0.5458], ["Br", "3a", 0, 0, 0]], "relaxed_in": "r²SCAN", "starting_structure": "a guess, made by putting other elements into another crystal's structure, with its cell estimated from like compounds, by learned potentials and a fit to DFT's volumes"}, "ground_state": {"method": "r²SCAN", "program": "dft", "energy_above_hull_meV_per_atom": 0, "magnetic_order": "none"}, "notes_on_the_results": {"notes": ["Every transition is moved up by 0.62 eV, which makes the least direct gap 5.66 eV, as in HSE06. That is also its band gap.", "The transition across r²SCAN's least direct gap, at Γ, is allowed: its Kane energy 2|p|²/m is 2.85 eV, as a mean over polarisations (3.2 across c and 2.1 along c). That is summed over the 3 transitions within about 0.03 eV of the lowest.", "The polarisations' onsets lie close together: their spread, from where one reaches 1 per μm to where all do, is 0.05 eV.", "Up to 13 eV, the mean ε₂, smoothed by 0.1 eV, has peaks of 8.6 at 8.1 eV and 4.6 at 10.0 eV.", "Spin–orbit coupling, which is left out, narrows the least direct gap by 0.15 eV, and may move the onsets by as much."]}, "run_times": {"this_property": ["HSE06 single point with band energies (28 atoms, 3×3×3 k-mesh, bands at 3 k-points): 24 s on 32 vCPUs (Intel Xeon).", "r²SCAN single point with independent-particle optics, 2 runs (28 atoms, 54 k-points): 35 s (1 k-point for the optics, 53 empty bands) and 15 min (85 empty bands, k·p interpolation between the k-points) on 4 vCPUs (Intel Xeon).", "Together these used 77 vCPU-minutes."]}}